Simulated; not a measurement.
{"material": "amorphous ZrO₂ on SiGe₃", "family": "amorphous insulators on silicon, germanium and other cubic channels", "design": {"channel": "SiGe3", "host": "Zr", "guest": null, "share": 0.2, "nitrogen": 0}, "what": "one periodic stack of amorphous ZrO₂ and SiGe₃(001), with two interfaces", "formula": "Zr39Ge64O94Si24", "method": "A stack is periodic, with two abrupt interfaces on SiGe₃(001), and has no native oxide, interlayer, hydrogen or fixed charge. The insulator has just enough extra anions to take the electrons of the faces' cut bonds. The channel is an unstrained, ordered cell of eight atoms, and not a random alloy. The insulator was melted and quenched between the faces by the learned potential PET-MAD, with every mass set to 25 u, under restraints that keep the channel whole, its back bonds free of anions, the anions apart and the film unpolarised. Then r²SCAN relaxed it for up to about eight steps at one k-point, with the channel's inner planes held, and lined up the two sides by the potentials at their atoms. The insulator's edges are medians over 6 cells of the glass alone, which PET-MAD quenched and r²SCAN relaxed. They are from PBE0 with 1/ε∞ of exact exchange, in one snapshot of PET-MAD's zero-point and 300 K vibrations. The channel's edges are HSE06's at r²SCAN's lattice, with the valence edge raised as spin–orbit coupling raises r²SCAN's. The code is our DFT code, but for the channel's lattice and spin–orbit shift and the glass's ε∞, which are VASP's.", "check_against_measurements": {"summary": "This method failed its check, against internal photoemission from one group on 12 channels and photoemission from seven groups on silicon. Between channels, a change in the insulator's conduction edge over the channel's valence edge was 0.68 eV off (root mean square), where 0.5 was allowed and predicting no change gives 0.70. A change of insulator was 0.69 eV off for electrons, against 0.64, and 0.87 for holes, against 0.92. Without silica, both were about twice as far off as predicting no change. Against internal photoemission, the conduction edges of insulators other than silica lay 0.5 eV too low on silicon, on average, and 0.5 eV too high on germanium. Barriers for holes were 0.7 eV too high on average, and Al₂O₃'s and HfO₂'s on silicon 0.9 to 2.3 eV too high. Nine of the alloy channels weren't compared, SiGe among them. The channel's gap, which the barrier for electrons subtracts, is unchecked, as are the density, the permittivity and the bonds.", "properties": {}}, "caveats": ["The potential feels no long-range field, and it sets where the ions near the interface end up, and so the interface's dipole. Melting eight pairs again in r²SCAN moved their mean barriers by up to 0.7 eV, and the standard errors leave that out.", "A stack has a gap if r²SCAN gives it over 0.3 eV at its one k-point. The others are averaged in, and the mean is unsound if they are the majority.", "By our own rule, a cell is partly crystallised if its cations' strongest Bragg peak is over half a perfect crystal's. Glassy ones have 0.15 to 0.4 of it, and some lie between.", "The hybrid's gaps of these glasses can miss those of real films by about 2 eV either way. Silica's is 9.9 eV against a measured 8.9 (Afanas'ev and Stesmans, 2000)."], "this_stack": {"electron_barrier_ev": 1.74, "hole_barrier_ev": 2.89, "r2scan_gap_at_one_k_point_ev": 0.094}, "mean_of_all_stacks": {"electron_barrier_ev": 1.693, "hole_barrier_ev": 2.937, "percent_with_a_gap": 90.0}, "partly_crystallised": false, "strongest_bragg_peak_of_the_cations": 0.376, "mean_atom_of_the_channel_faces": {"bonds_to_insulator_anions": 2.0, "bonds_to_insulator_cations": 0.0, "bonds_along_the_face": 0.0, "share_with_under_four_bonds": 0.125}, "largest_force_left_ev_angstrom": 0.087, "quench_ps": 13.8, "structure_from_learned_potential": {"lattice_angstrom": [[11.229, 0.0, 0.0], [0.0, 11.229, 0.0], [0.0, 0.0, 31.428]], "sites_fractional": [["Ge", 0.0287, 0.025, 0.44], ["Ge", 0.2345, 0.2392, 0.4419], ["Ge", 0.9659, 0.4516, 0.4416], ["Ge", 0.2595, 0.7992, 0.4549], ["Ge", 0.5428, 0.0457, 0.4547], ["Ge", 0.7483, 0.2544, 0.4331], ["Ge", 0.5234, 0.5236, 0.4468], ["Ge", 0.7465, 0.7292, 0.4491], ["Ge", 0.3843, 0.1224, 0.404], ["Ge", 0.3605, 0.6334, 0.4092], ["Ge", 0.8766, 0.1193, 0.3965], ["Ge", 0.8752, 0.6179, 0.4009], ["Si", 0.1237, 0.3725, 0.3971], ["Si", 0.1385, 0.8826, 0.3981], ["Si", 0.6223, 0.3884, 0.3967], ["Si", 0.633, 0.8828, 0.4087], ["Si", 0.2582, 0.0048, 0.3565], ["Si", 0.2512, 0.5031, 0.359], ["Si", 0.747, 0.9939, 0.3579], ["Si", 0.7511, 0.5027, 0.3552], ["Ge", 0.0005, 0.2493, 0.3546], ["Ge", 0.0042, 0.7524, 0.359], ["Ge", 0.4997, 0.2533, 0.3575], ["Ge", 0.4987, 0.7545, 0.363], ["Ge", 0.1264, 0.1236, 0.3126], ["Ge", 0.3736, 0.3764, 0.3126], ["Ge", 0.1264, 0.6236, 0.3126], ["Ge", 0.3736, 0.8764, 0.3126], ["Ge", 0.6264, 0.1236, 0.3126], ["Ge", 0.8736, 0.3764, 0.3126], ["Ge", 0.6264, 0.6236, 0.3126], ["Ge", 0.8736, 0.8764, 0.3126], ["Ge", 0.0014, 0.9986, 0.267], ["Ge", 0.2486, 0.2514, 0.267], ["Ge", 0.0014, 0.4986, 0.267], ["Ge", 0.2486, 0.7514, 0.267], ["Ge", 0.5014, 0.9986, 0.267], ["Ge", 0.7486, 0.2514, 0.267], ["Ge", 0.5014, 0.4986, 0.267], ["Ge", 0.7486, 0.7514, 0.267], ["Ge", 0.3736, 0.1236, 0.2223], ["Ge", 0.3736, 0.6236, 0.2223], ["Ge", 0.8736, 0.1236, 0.2223], ["Ge", 0.8736, 0.6236, 0.2223], ["Si", 0.1264, 0.3764, 0.2223], ["Si", 0.1264, 0.8764, 0.2223], ["Si", 0.6264, 0.3764, 0.2223], ["Si", 0.6264, 0.8764, 0.2223], ["Si", 0.2486, 0.9986, 0.1786], ["Si", 0.2486, 0.4986, 0.1786], ["Si", 0.7486, 0.9986, 0.1786], ["Si", 0.7486, 0.4986, 0.1786], ["Ge", 0.0014, 0.2514, 0.1786], ["Ge", 0.0014, 0.7514, 0.1786], ["Ge", 0.5014, 0.2514, 0.1786], ["Ge", 0.5014, 0.7514, 0.1786], ["Ge", 0.1264, 0.1236, 0.134], ["Ge", 0.3736, 0.3764, 0.134], ["Ge", 0.1264, 0.6236, 0.134], ["Ge", 0.3736, 0.8764, 0.134], ["Ge", 0.6264, 0.1236, 0.134], ["Ge", 0.8736, 0.3764, 0.134], ["Ge", 0.6264, 0.6236, 0.134], ["Ge", 0.8736, 0.8764, 0.134], ["Ge", 0.0002, 0.0022, 0.0877], ["Ge", 0.2558, 0.2485, 0.0846], ["Ge", 0.0151, 0.4913, 0.0862], ["Ge", 0.2412, 0.7534, 0.0855], ["Ge", 0.5045, 0.0017, 0.0873], ["Ge", 0.7517, 0.2492, 0.0878], ["Ge", 0.5068, 0.4985, 0.0877], ["Ge", 0.753, 0.7444, 0.0883], ["Ge", 0.3789, 0.1181, 0.0374], ["Ge", 0.3719, 0.6143, 0.0434], ["Ge", 0.8578, 0.1078, 0.0413], ["Ge", 0.8807, 0.6129, 0.0444], ["Si", 0.1468, 0.3777, 0.0359], ["Si", 0.1274, 0.8948, 0.0395], ["Si", 0.6447, 0.3874, 0.0426], ["Si", 0.6441, 0.8858, 0.0461], ["Si", 0.2781, 0.9892, 0.9793], ["Si", 0.3013, 0.4793, 0.9873], ["Si", 0.7701, 0.9407, 0.9835], ["Si", 0.797, 0.4711, 0.996], ["Ge", 0.9925, 0.2493, 0.0029], ["Ge", 0.9795, 0.7632, 0.0019], ["Ge", 0.5247, 0.2626, 0.998], ["Ge", 0.49, 0.7718, 0.0101], ["O", 0.789, 0.1695, 0.7103], ["O", 0.8867, 0.0058, 0.9631], ["Zr", 0.4119, 0.1592, 0.7107], ["O", 0.662, 0.8015, 0.8083], ["Zr", 0.3778, 0.3817, 0.5367], ["Zr", 0.6975, 0.7114, 0.925], ["O", 0.5079, 0.8406, 0.7342], ["O", 0.8177, 0.799, 0.9745], ["O", 0.4602, 0.9403, 0.814], ["O", 0.262, 0.6931, 0.6249], ["Zr", 0.0862, 0.7377, 0.6164], ["Zr", 0.682, 0.2096, 0.8918], ["O", 0.2129, 0.3528, 0.9079], ["Zr", 0.4702, 0.1208, 0.8184], ["Zr", 0.4867, 0.763, 0.8335], ["O", 0.5123, 0.4728, 0.6763], ["Zr", 0.348, 0.9025, 0.7579], ["O", 0.7442, 0.6314, 0.6615], ["O", 0.8544, 0.6781, 0.8923], ["Zr", 0.9752, 0.4616, 0.7784], ["O", 0.2517, 0.434, 0.6487], ["O", 0.8539, 0.3492, 0.4599], ["Zr", 0.2336, 0.2669, 0.6167], ["O", 0.3185, 0.0974, 0.7758], ["O", 0.3901, 0.3652, 0.9713], ["O", 0.0269, 0.7409, 0.7339], ["O", 0.9706, 0.9636, 0.486], ["O", 0.6498, 0.1631, 0.4644], ["O", 0.8511, 0.5346, 0.7348], ["Zr", 0.0564, 0.4838, 0.5507], ["Zr", 0.7299, 0.6548, 0.778], ["O", 0.3586, 0.5223, 0.857], ["O", 0.0892, 0.1683, 0.6118], ["O", 0.387, 0.8097, 0.8906], ["O", 0.6511, 0.9642, 0.9556], ["O", 0.64, 0.584, 0.8839], ["O", 0.3547, 0.99, 0.6987], ["Zr", 0.908, 0.6726, 0.6891], ["Zr", 0.1701, 0.1849, 0.8099], ["O", 0.2635, 0.217, 0.6754], ["O", 0.6954, 0.3685, 0.8559], ["O", 0.3188, 0.186, 0.8519], ["Zr", 0.9973, 0.9067, 0.7601], ["O", 0.3757, 0.327, 0.7338], ["Zr", 0.7624, 0.9559, 0.8263], ["O", 0.0952, 0.514, 0.7345], ["O", 0.8855, 0.298, 0.7751], ["O", 0.0691, 0.1424, 0.8679], ["O", 0.5362, 0.1764, 0.6684], ["O", 0.4797, 0.7241, 0.6528], ["O", 0.0014, 0.016, 0.7026], ["O", 0.0256, 0.8707, 0.8835], ["O", 0.636, 0.0997, 0.5915], ["O", 0.2095, 0.3998, 0.5638], ["O", 0.4899, 0.0244, 0.5066], ["Zr", 0.9211, 0.2799, 0.6304], ["Zr", 0.5009, 0.9319, 0.9205], ["Zr", 0.9884, 0.8134, 0.5188], ["O", 0.1762, 0.9405, 0.9448], ["O", 0.6691, 0.9305, 0.6657], ["O", 0.2753, 0.7772, 0.712], ["Zr", 0.3912, 0.562, 0.6377], ["O", 0.9993, 0.4823, 0.8892], ["Zr", 0.4857, 0.4709, 0.7517], ["O", 0.5249, 0.0774, 0.8845], ["O", 0.1642, 0.8649, 0.7788], ["O", 0.6645, 0.1378, 0.8266], ["O", 0.9042, 0.8251, 0.8117], ["O", 0.4949, 0.3542, 0.8031], ["O", 0.8303, 0.0291, 0.7766], ["Zr", 0.9911, 0.0195, 0.9115], ["O", 0.4077, 0.952, 0.6043], ["O", 0.8326, 0.7517, 0.495], ["Zr", 0.0111, 0.9911, 0.6349], ["O", 0.7587, 0.529, 0.9503], ["O", 0.6312, 0.6297, 0.464], ["O", 0.0341, 0.4873, 0.4897], ["O", 0.3746, 0.8695, 0.9764], ["O", 0.1265, 0.2807, 0.7553], ["Zr", 0.5276, 0.4577, 0.8533], ["O", 0.4889, 0.4513, 0.4943], ["Zr", 0.7107, 0.2193, 0.765], ["O", 0.3191, 0.5411, 0.7349], ["Zr", 0.3389, 0.8534, 0.6534], ["O", 0.0175, 0.298, 0.6836], ["O", 0.0556, 0.0772, 0.7813], ["O", 0.7819, 0.7699, 0.7314], ["Zr", 0.8136, 0.4845, 0.8846], ["O", 0.552, 0.727, 0.9608], ["O", 0.7638, 0.3465, 0.6471], ["Zr", 0.3547, 0.2389, 0.9122], ["O", 0.1308, 0.7611, 0.4852], ["O", 0.5527, 0.5894, 0.8054], ["O", 0.0096, 0.8881, 0.5768], ["O", 0.6219, 0.8361, 0.8851], ["O", 0.9477, 0.3795, 0.5794], ["O", 0.9491, 0.8225, 0.6526], ["Zr", 0.0324, 0.2989, 0.8976], ["O", 0.0914, 0.5937, 0.8121], ["Zr", 0.482, 0.0701, 0.569], ["Zr", 0.9896, 0.7161, 0.8548], ["O", 0.0441, 0.1922, 0.9511], ["O", 0.3488, 0.7357, 0.7944], ["O", 0.2941, 0.3048, 0.4869], ["O", 0.6498, 0.3724, 0.7392], ["O", 0.8262, 0.042, 0.8792], ["O", 0.379, 0.2272, 0.5752], ["O", 0.1702, 0.9051, 0.6372], ["O", 0.6142, 0.605, 0.731], ["O", 0.126, 0.1363, 0.4602], ["Zr", 0.2252, 0.7543, 0.9314], ["O", 0.4285, 0.4994, 0.5825], ["O", 0.1632, 0.6813, 0.8795], ["O", 0.0433, 0.6596, 0.5595], ["O", 0.276, 0.578, 0.95], ["O", 0.5024, 0.3069, 0.8901], ["O", 0.8518, 0.5544, 0.8196], ["Zr", 0.189, 0.5038, 0.8651], ["O", 0.6188, 0.2254, 0.9538], ["O", 0.8661, 0.108, 0.6282], ["O", 0.3543, 0.0781, 0.9445], ["O", 0.8977, 0.3721, 0.9846], ["O", 0.108, 0.3561, 0.8321], ["O", 0.8512, 0.296, 0.9009], ["Zr", 0.974, 0.1804, 0.732], ["Zr", 0.6907, 0.4714, 0.6843], ["Zr", 0.6204, 0.7775, 0.6932], ["O", 0.0193, 0.5988, 0.6471], ["Zr", 0.6897, 0.0976, 0.6537], ["O", 0.5464, 0.1365, 0.7575], ["Zr", 0.2173, 0.3883, 0.7114], ["Zr", 0.1945, 0.675, 0.7554], ["O", 0.0704, 0.7163, 0.9599]]}, "structure_after_r2scan": {"lattice_angstrom": [[11.229, 0.0, 0.0], [0.0, 11.229, 0.0], [0.0, 0.0, 31.428]], "sites_fractional": [["Ge", 0.0263, 0.0152, 0.4422], ["Ge", 0.2266, 0.2311, 0.443], ["Ge", 0.9601, 0.446, 0.4424], ["Ge", 0.2563, 0.7969, 0.4645], ["Ge", 0.5383, 0.0426, 0.455], ["Ge", 0.7437, 0.2498, 0.436], ["Ge", 0.5117, 0.5192, 0.4492], ["Ge", 0.7352, 0.7213, 0.4498], ["Ge", 0.3802, 0.1206, 0.4044], ["Ge", 0.352, 0.6349, 0.4087], ["Ge", 0.8747, 0.115, 0.3979], ["Ge", 0.8708, 0.6149, 0.4023], ["Si", 0.1199, 0.3687, 0.3985], ["Si", 0.1409, 0.8707, 0.4004], ["Si", 0.6172, 0.3844, 0.3983], ["Si", 0.629, 0.8794, 0.4092], ["Si", 0.2535, 0.9993, 0.358], ["Si", 0.2486, 0.5008, 0.3597], ["Si", 0.7448, 0.9917, 0.3584], ["Si", 0.7472, 0.4993, 0.3565], ["Ge", 0.998, 0.2461, 0.3556], ["Ge", 0.0023, 0.7506, 0.3598], ["Ge", 0.497, 0.2509, 0.3578], ["Ge", 0.4957, 0.7517, 0.3633], ["Ge", 0.1264, 0.1236, 0.3126], ["Ge", 0.3736, 0.3764, 0.3126], ["Ge", 0.1264, 0.6236, 0.3126], ["Ge", 0.3736, 0.8764, 0.3126], ["Ge", 0.6264, 0.1236, 0.3126], ["Ge", 0.8736, 0.3764, 0.3126], ["Ge", 0.6264, 0.6236, 0.3126], ["Ge", 0.8736, 0.8764, 0.3126], ["Ge", 0.0014, 0.9986, 0.267], ["Ge", 0.2486, 0.2514, 0.267], ["Ge", 0.0014, 0.4986, 0.267], ["Ge", 0.2486, 0.7514, 0.267], ["Ge", 0.5014, 0.9986, 0.267], ["Ge", 0.7486, 0.2514, 0.267], ["Ge", 0.5014, 0.4986, 0.267], ["Ge", 0.7486, 0.7514, 0.267], ["Ge", 0.3736, 0.1236, 0.2223], ["Ge", 0.3736, 0.6236, 0.2223], ["Ge", 0.8736, 0.1236, 0.2223], ["Ge", 0.8736, 0.6236, 0.2223], ["Si", 0.1264, 0.3764, 0.2223], ["Si", 0.1264, 0.8764, 0.2223], ["Si", 0.6264, 0.3764, 0.2223], ["Si", 0.6264, 0.8764, 0.2223], ["Si", 0.2486, 0.9986, 0.1786], ["Si", 0.2486, 0.4986, 0.1786], ["Si", 0.7486, 0.9986, 0.1786], ["Si", 0.7486, 0.4986, 0.1786], ["Ge", 0.0014, 0.2514, 0.1786], ["Ge", 0.0014, 0.7514, 0.1786], ["Ge", 0.5014, 0.2514, 0.1786], ["Ge", 0.5014, 0.7514, 0.1786], ["Ge", 0.1264, 0.1236, 0.134], ["Ge", 0.3736, 0.3764, 0.134], ["Ge", 0.1264, 0.6236, 0.134], ["Ge", 0.3736, 0.8764, 0.134], ["Ge", 0.6264, 0.1236, 0.134], ["Ge", 0.8736, 0.3764, 0.134], ["Ge", 0.6264, 0.6236, 0.134], ["Ge", 0.8736, 0.8764, 0.134], ["Ge", 0.9945, 0.0078, 0.0887], ["Ge", 0.2495, 0.2516, 0.0857], ["Ge", 0.0069, 0.495, 0.0861], ["Ge", 0.2444, 0.752, 0.0878], ["Ge", 0.5014, 0.0044, 0.0873], ["Ge", 0.7479, 0.2516, 0.0887], ["Ge", 0.503, 0.502, 0.0889], ["Ge", 0.7462, 0.7495, 0.0884], ["Ge", 0.3665, 0.1163, 0.0396], ["Ge", 0.3645, 0.6115, 0.0438], ["Ge", 0.8437, 0.1029, 0.0425], ["Ge", 0.8635, 0.6135, 0.0434], ["Si", 0.1322, 0.3749, 0.0363], ["Si", 0.1319, 0.8977, 0.0452], ["Si", 0.631, 0.3837, 0.044], ["Si", 0.6359, 0.8863, 0.0439], ["Si", 0.2545, 0.9796, 0.9852], ["Si", 0.2826, 0.4782, 0.9899], ["Si", 0.7399, 0.9144, 0.9781], ["Si", 0.7792, 0.4636, 0.9965], ["Ge", 0.9754, 0.2424, 0.0057], ["Ge", 0.0047, 0.7517, 0.0145], ["Ge", 0.4947, 0.2662, 0.0026], ["Ge", 0.4765, 0.7701, 0.0101], ["O", 0.7585, 0.1414, 0.7125], ["O", 0.8729, 0.9666, 0.9683], ["Zr", 0.3842, 0.1327, 0.7115], ["O", 0.6413, 0.7649, 0.8117], ["Zr", 0.3652, 0.3675, 0.5386], ["Zr", 0.6668, 0.6906, 0.9225], ["O", 0.4808, 0.8017, 0.7448], ["O", 0.7607, 0.7729, 0.9685], ["O", 0.428, 0.9183, 0.8165], ["O", 0.235, 0.6694, 0.6269], ["Zr", 0.0588, 0.7162, 0.6188], ["Zr", 0.6291, 0.197, 0.8981], ["O", 0.1693, 0.3314, 0.911], ["Zr", 0.4364, 0.1018, 0.8198], ["Zr", 0.4594, 0.7447, 0.8308], ["O", 0.4832, 0.442, 0.6793], ["Zr", 0.3144, 0.8762, 0.7598], ["O", 0.7114, 0.6064, 0.6639], ["O", 0.8239, 0.6536, 0.8891], ["Zr", 0.9405, 0.4318, 0.7786], ["O", 0.2236, 0.4075, 0.6502], ["O", 0.8484, 0.3451, 0.4627], ["Zr", 0.2112, 0.2442, 0.6159], ["O", 0.2865, 0.069, 0.7773], ["O", 0.367, 0.3601, 0.9756], ["O", 0.9971, 0.7128, 0.7347], ["O", 0.9677, 0.9515, 0.488], ["O", 0.645, 0.159, 0.4673], ["O", 0.8211, 0.5062, 0.7344], ["Zr", 0.0407, 0.4663, 0.5517], ["Zr", 0.6984, 0.6196, 0.7791], ["O", 0.3182, 0.4775, 0.8555], ["O", 0.0645, 0.1454, 0.6131], ["O", 0.3549, 0.7928, 0.8912], ["O", 0.6306, 0.9722, 0.9504], ["O", 0.6034, 0.558, 0.8838], ["O", 0.3403, 0.9587, 0.7006], ["Zr", 0.8747, 0.6515, 0.6891], ["Zr", 0.135, 0.1556, 0.8112], ["O", 0.2406, 0.1893, 0.6745], ["O", 0.6572, 0.3431, 0.8583], ["O", 0.2844, 0.1704, 0.8522], ["Zr", 0.9669, 0.8797, 0.7605], ["O", 0.342, 0.2967, 0.7367], ["Zr", 0.7348, 0.9251, 0.83], ["O", 0.068, 0.4835, 0.7372], ["O", 0.8544, 0.2683, 0.7764], ["O", 0.0444, 0.11, 0.8724], ["O", 0.5123, 0.1554, 0.6716], ["O", 0.4493, 0.6999, 0.6582], ["O", 0.9724, 0.9912, 0.7035], ["O", 0.0396, 0.8285, 0.8906], ["O", 0.6079, 0.0724, 0.5945], ["O", 0.1937, 0.3815, 0.565], ["O", 0.4806, 0.0161, 0.5063], ["Zr", 0.8969, 0.2584, 0.6302], ["Zr", 0.4741, 0.9127, 0.9211], ["Zr", 0.9747, 0.799, 0.5197], ["O", 0.1551, 0.923, 0.9503], ["O", 0.6319, 0.9079, 0.6718], ["O", 0.2467, 0.752, 0.7135], ["Zr", 0.3628, 0.5371, 0.6421], ["O", 0.9591, 0.4481, 0.8903], ["Zr", 0.4567, 0.4369, 0.7522], ["O", 0.4759, 0.0694, 0.8885], ["O", 0.1335, 0.841, 0.7793], ["O", 0.6359, 0.1034, 0.8327], ["O", 0.8859, 0.8039, 0.8142], ["O", 0.4666, 0.3175, 0.8054], ["O", 0.7929, 0.0046, 0.7786], ["Zr", 0.9813, 0.9817, 0.9163], ["O", 0.3776, 0.9291, 0.6041], ["O", 0.8188, 0.7434, 0.4964], ["Zr", 0.9851, 0.9713, 0.6352], ["O", 0.7307, 0.5125, 0.9506], ["O", 0.6202, 0.6236, 0.4664], ["O", 0.0295, 0.4773, 0.4909], ["O", 0.3641, 0.8751, 0.9804], ["O", 0.0969, 0.2494, 0.7561], ["Zr", 0.4925, 0.4341, 0.8533], ["O", 0.4712, 0.4506, 0.4973], ["Zr", 0.6829, 0.1836, 0.7688], ["O", 0.2908, 0.5132, 0.7341], ["Zr", 0.3116, 0.8304, 0.6533], ["O", 0.9886, 0.2734, 0.6848], ["O", 0.0193, 0.0497, 0.783], ["O", 0.752, 0.7417, 0.7344], ["Zr", 0.7782, 0.458, 0.8848], ["O", 0.5203, 0.7324, 0.9573], ["O", 0.7408, 0.3224, 0.6486], ["Zr", 0.314, 0.2241, 0.9131], ["O", 0.12, 0.7466, 0.4889], ["O", 0.5148, 0.5611, 0.8052], ["O", 0.988, 0.8699, 0.5793], ["O", 0.5915, 0.8245, 0.8836], ["O", 0.9327, 0.3616, 0.581], ["O", 0.9186, 0.8, 0.6538], ["Zr", 0.9891, 0.2664, 0.8997], ["O", 0.0528, 0.5669, 0.813], ["Zr", 0.4574, 0.047, 0.5689], ["Zr", 0.9667, 0.6919, 0.856], ["O", 0.0132, 0.1718, 0.9546], ["O", 0.3107, 0.7093, 0.7974], ["O", 0.2855, 0.291, 0.4893], ["O", 0.6221, 0.3423, 0.7415], ["O", 0.8318, 0.9695, 0.8801], ["O", 0.3597, 0.2061, 0.5767], ["O", 0.1419, 0.8814, 0.6413], ["O", 0.5841, 0.5739, 0.7322], ["O", 0.1201, 0.1281, 0.4628], ["Zr", 0.1963, 0.7416, 0.9264], ["O", 0.4093, 0.4784, 0.5875], ["O", 0.1276, 0.6329, 0.884], ["O", 0.0218, 0.6414, 0.5614], ["O", 0.2654, 0.5739, 0.9522], ["O", 0.467, 0.2964, 0.8963], ["O", 0.8129, 0.5161, 0.8192], ["Zr", 0.1492, 0.4659, 0.8639], ["O", 0.5874, 0.2211, 0.9595], ["O", 0.8391, 0.0861, 0.6303], ["O", 0.3065, 0.0831, 0.9512], ["O", 0.8811, 0.3654, 0.9862], ["O", 0.0629, 0.3216, 0.8327], ["O", 0.8092, 0.264, 0.9041], ["Zr", 0.9432, 0.1532, 0.7323], ["Zr", 0.6639, 0.4431, 0.6866], ["Zr", 0.5874, 0.7523, 0.6986], ["O", 0.9921, 0.5771, 0.6495], ["Zr", 0.6628, 0.0722, 0.6563], ["O", 0.5166, 0.1097, 0.7601], ["Zr", 0.1859, 0.3597, 0.7124], ["Zr", 0.1658, 0.6471, 0.7555], ["O", 0.0683, 0.6951, 0.9695]]}, "definitions": "The barrier for holes is the channel's valence edge less the insulator's, and that for electrons is the insulator's conduction edge less the channel's. By our own rule, the glass's valence edge passes over one filled level for every 20 anions, which in oxides usually puts it 0.2 to 0.7 eV under the highest, and with nitrogen can put it further. Its conduction edge passes over up to as many empty levels that are spread over fewer than ten atoms.", "run_times": ["r²SCAN and HSE06 on the channel's crystal in our DFT code (8 atoms): 227 s on 16 vCPUs (AMD EPYC).", "melt, quench and vibrations of the glass with PET-MAD, 6 runs (99 atoms): 888 to 1,535 s each on 4 vCPUs (AMD EPYC, Intel Xeon).", "r²SCAN relaxation of the glass in our DFT code, 6 runs (99 atoms): 70 to 394 s each on 16 vCPUs (AMD EPYC, Intel Xeon).", "levels of the glass in our DFT code, once with HSE06 and twice with dielectric-dependent PBE0, 6 runs (99 atoms): 195 to 486 s each on 16 vCPUs (AMD EPYC, Intel Xeon).", "melt and quench of the insulator on the channel with PET-MAD, 10 runs (221 atoms): 616 to 1,174 s each on 16 vCPUs (AMD EPYC, Intel Xeon).", "r²SCAN relaxation of the stack in our DFT code, 10 runs (221 atoms): 166 to 935 s each on 16 vCPUs (AMD EPYC, Intel Xeon)."]}